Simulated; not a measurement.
{"formula": "Sr2SiS8O28", "space_group": "P2_1/c", "property": "spin–orbit splittings at the band edges", "method": {"name": "r²SCAN with spin–orbit coupling", "program": "dft", "known_error": "In our tests on 11 semiconductors with no atom heavier than tellurium, r²SCAN's split-off energies were typically 5% under the measured ones (in Carrier and Wei, arXiv:cond-mat/0403409), while its gaps are usually too narrow, and its spin splittings have had only one test against measurement (Sakano et al., arXiv:1205.3005)."}, "notes": ["The bands, and so the gap, were made self-consistent with spin–orbit coupling, with no atom moved.", "The crystal has an inversion, which with time reversal keeps every level twofold, so no band's spins are split.", "The remaining notes are on the crystal's structure and ground state.", "The gap in r²SCAN is typically 20 to 30% too narrow, by our tests."], "structure": {"cell": {"a": 7.032, "b": 13.016, "c": 13.342, "beta": 114.25}, "sites": [["Sr", "4e", 0.3558, 0.1355, 0.6592], ["Si", "2a", 0, 0, 0], ["S", "4e", 0.1266, 0.716, 0.5874], ["S", "4e", 0.1838, 0.5294, 0.8935], ["S", "4e", 0.2612, 0.0829, 0.2257], ["S", "4e", 0.2735, 0.1469, 0.9403], ["O", "4e", 0.0374, 0.0461, 0.6586], ["O", "4e", 0.041, 0.7008, 0.013], ["O", "4e", 0.0409, 0.1866, 0.8607], ["O", "4e", 0.0808, 0.0221, 0.1424], ["O", "4e", 0.1348, 0.6192, 0.527], ["O", "4e", 0.2103, 0.0813, 0.3291], ["O", "4e", 0.2296, 0.058, 0.0008], ["O", "4e", 0.2452, 0.1892, 0.196], ["O", "4e", 0.2647, 0.0073, 0.5046], ["O", "4e", 0.308, 0.6049, 0.869], ["O", "4e", 0.3158, 0.7309, 0.682], ["O", "4e", 0.3577, 0.1133, 0.8657], ["O", "4e", 0.3791, 0.2271, 0.0156], ["O", "4e", 0.4553, 0.0323, 0.2482]], "relaxed_in": "r²SCAN", "starting_structure": "a calculated one from the Materials Project"}, "values": {"r²SCAN_gap_without_the_coupling_eV": 5.96, "r²SCAN_gap_with_the_coupling_eV": 5.96, "valence_top_at": "Γ", "conduction_bottom_at": "Γ", "valence_spin_splitting_meV": 0, "valence_spin_splitting_coefficient_α_eV_Å": 0, "conduction_spin_splitting_meV": 0, "conduction_spin_splitting_coefficient_α_eV_Å": 0}, "ground_state": {"method": "r²SCAN", "program": "dft", "energy_above_hull_meV_per_atom": 0, "magnetic_order": "none"}, "notes_on_the_results": {"notes": ["Without the coupling, neither edge is a threefold level that lies clear of the other bands, so no split-off energy is given."]}, "run_times": {"this_property": ["r²SCAN+SOC single point with band energies (78 atoms, 12 k-points, with a search for the band edges over many further k-points): 1.7 min on 16 vCPUs (AMD EPYC)."]}}